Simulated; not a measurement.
{"material": "MoIr on AlGaN₂(0001)", "family": "contacts to nitride semiconductors", "design": {"semiconductor": "AlGaN2", "face": "(0001)", "contact": "MoIr"}, "name": "MoIr on AlGaN₂(0001)", "semiconductor": "AlGaN2", "semiconductor_face": "(0001)", "contact": "MoIr", "contact_structure": "relaxed from COD 1523679", "contact_space_group": "Pmma", "spin": "none, so any magnetic order is left out", "terminating_element": null, "segregated_element": null, "method": "Periodic cells of alternating semiconductor and contact, each with two interfaces and its own orientation of the contact, which takes the strain. The learned potential PET-MAD chose each cell's endings and arrangement. Our DFT code then relaxed all but the semiconductor's middle in r²SCAN (PAW, 480 eV). A barrier joins r²SCAN's Fermi level to the bulk's HSE06 band edges through the electrostatic potential in that middle, with spin–orbit coupling in the valence edge. It is the named face's, and the interface energy is the mean of that face's and the opposite one's. The interface energy is against the bulk semiconductor and the strained contact, whose strain energy is the learned potential's, at the chemical potentials given, which are in the middle of any range that is left free, and against the pure element for any added atoms. That with no reservoir has each cell at the potentials that favour it least, of those that the two crystals allow with the difference between the two mixed elements held as given. A relaxation has settled once its forces are under 0.12 eV/Å and the next step promises under 0.03 eV, or once they are under 0.35 eV/Å and two steps have gained under 0.03 eV.", "check_against_measurements": {"summary": "This method failed its comparison with measurements on such contacts. Against published electron barriers of 13 contacts on GaN and AlN, it was 1.16 eV off (root mean square), though studies of n-type and p-type layers differ by more than that among themselves. Within one study, the difference between two contacts was 1.00 eV off, which is worse than the 0.42 eV of predicting none. AlGaN₂, BN, most compounds and interface energies are unchecked. That comparison came before the search was made to favour stoichiometric faces, and a rerun of most of its cases was still worse than predicting none. The calculated gaps of GaN and AlN are 3.15 and 5.61 eV, against a measured 3.43 (Liu et al., MRS Proceedings) and 6.02 (Physical Review B 82, 075208, 2010). So these values are this method's, and aren't known to be a real contact's.", "properties": {}}, "notes": ["with one cell, the barrier is that of the arrangement found, and another search could give a different one", "across this face the ordered alloy is a stack of pure planes, and each face is tried with only three of its four endings, so which parent compound's layer the contact meets, and a surplus of up to a plane, needn't be a preference", "on this polar face the barrier is rough, as the potential's slope in the semiconductor's middle is followed in a straight line to the face", "every interface is clean and at 0 K; the search lets the outer 3 to 4 Å of each crystal mix, which for a reactive metal can take up most or all of the contact, as that may be only 11 Å thick", "the search is short and can miss the lowest arrangement, and the barriers have no image lowering or band bending", "the k-mesh is shifted to leave out the zone's centre, so states at a band's very edge aren't sampled; a negative barrier means that the Fermi level lies in the band, and its size is rough", "VASP supplied the band edges' small steps from the k-mesh to the true extrema, and the spin–orbit shift", "the two mixed elements' chemical potentials differ as the energies of formation of AlN and GaN do, or as nearly as the contact allows", "in choosing the cells, any more or less N than a stoichiometric face has was priced at whichever end of the semiconductor's range of chemical potentials favours it least", "AlGaN₂ is an ordered crystal, which stands for the alloy with equal parts", "the search could add or remove outer atoms, so the element that meets the contact needn't be the one that usually ends this face"], "electron_barrier_eV": 2.58, "hole_barrier_eV": 1.61, "hse06_band_gap_eV": 4.18, "interface_energy_J_per_m2": 2.21, "interface_energy_with_no_reservoir_J_per_m2": 2.21, "values_are": "means over the cells", "cells_without_a_result": 0, "barrier_standard_error_eV": 0.27, "barrier_standard_error_is": "from the 0.27 eV by which such a contact's cells usually scatter", "chemical_potentials_against_the_elements_eV": {"Al": -2.6, "Ga": -0.65, "N": -0.65, "Mo": -0.34, "Ir": -0.34}, "cells": [{"contact_face": "(100)", "contact_strains_percent": [-1.3, -2.1], "area_angstrom2": 25.7, "formula": "Al12Ga15Ir12Mo12N27", "electron_barrier_eV": 2.58, "hole_barrier_eV": 1.61, "interface_energy_J_per_m2": 2.21, "rough_electron_barrier_at_the_opposite_face_eV": 1.3, "k_mesh": [6, 6, 1], "largest_force_eV_per_angstrom": 0.109, "relaxation_settled": true, "thickest_mixed_layer_angstrom": 0.0, "contact_atoms": 24, "contact_atoms_over_3.6_angstrom_from_the_semiconductors": 16, "structure_from_the_learned_potential": {"lattice_angstrom": [[0.0, 5.448, 0.0], [-4.718, -2.724, 0.0], [0.327, -1.043, 36.688]], "species": ["Ir", "Ir", "Mo", "Mo", "Ir", "Mo", "Mo", "Ir", "N", "N", "N", "Ga", "Ga", "Ga", "N", "N", "N", "Al", "Al", "Al", "N", "N", "N", "Ga", "Ga", "Ga", "N", "N", "N", "Al", "Al", "Al", "N", "N", "N", "Ga", "Ga", "Ga", "N", "N", "N", "Al", "Al", "Al", "N", "N", "N", "Ga", "Ga", "Ga", "N", "N", "N", "Al", "Al", "Al", "N", "N", "N", "Ga", "Ga", "Ga", "Ir", "Mo", "Ir", "Mo", "Mo", "Mo", "Ir", "Ir", "Ir", "Ir", "Mo", "Mo", "Mo", "Mo", "Ir", "Ir"], "cartesian_positions_angstrom": [[-0.273, -0.027, -14.702], [-0.226, 2.695, -14.684], [-2.622, -1.434, -14.707], [-2.633, 1.385, -14.702], [-1.935, -0.026, -12.611], [-4.152, -1.454, -12.53], [-4.173, 1.38, -12.506], [-1.751, 2.693, -12.499], [-3.201, 0.015, -10.696], [-4.666, 2.715, -10.63], [-1.592, 2.721, -10.391], [-1.57, -0.885, -9.909], [-0.02, 1.808, -9.826], [-3.146, 1.821, -9.812], [-1.575, -0.887, -7.941], [-4.703, -0.916, -7.905], [-3.157, 1.799, -7.886], [-1.574, 2.733, -7.329], [-0.007, 5.442, -7.301], [-3.138, -0.006, -7.296], [-3.145, -0.003, -5.426], [-0.004, 0.0, -5.43], [-1.573, 2.728, -5.449], [-4.722, -0.906, -4.75], [-1.573, 4.538, -4.746], [-3.144, 1.818, -4.753], [-4.718, -0.908, -2.798], [-1.573, 4.54, -2.798], [-3.145, 1.816, -2.798], [-3.145, 0.0, -2.226], [0.0, 0.0, -2.226], [-1.573, 2.724, -2.226], [-3.145, 0.0, -0.334], [0.0, 0.0, -0.334], [-1.573, 2.724, -0.334], [-4.718, -0.908, 0.334], [-1.573, 4.54, 0.334], [-3.145, 1.816, 0.334], [-4.718, -0.908, 2.3], [-1.573, 4.54, 2.3], [-3.145, 1.816, 2.3], [-3.145, 0.0, 2.872], [0.0, 0.0, 2.872], [-1.573, 2.724, 2.872], [-3.147, 0.0, 4.765], [-0.001, 0.003, 4.771], [-1.574, 2.724, 4.765], [-4.719, -0.902, 5.433], [-1.576, 4.538, 5.427], [-3.144, 1.815, 5.428], [-1.576, 4.535, 7.39], [-3.142, 1.813, 7.392], [-0.0, 1.825, 7.405], [-0.002, -0.001, 7.936], [-3.135, 0.002, 7.972], [-1.582, 2.726, 7.976], [-0.007, 0.001, 9.811], [-3.12, -0.004, 9.88], [-1.597, 2.719, 9.889], [-4.716, -0.919, 10.554], [-3.202, 1.807, 10.573], [-1.524, 4.531, 10.584], [-4.636, 1.666, 12.958], [-2.37, 0.293, 13.058], [-4.664, -1.08, 13.054], [-2.284, 3.014, 13.078], [-3.937, 0.304, 15.2], [-3.92, 3.001, 15.211], [-1.562, 4.383, 15.217], [-1.578, 1.647, 15.244], [-4.654, -1.07, 17.475], [-4.66, 1.654, 17.482], [-2.308, 3.018, 17.5], [-2.314, 0.291, 17.503], [-3.924, 0.29, 19.701], [-3.922, 3.017, 19.702], [-1.566, 1.652, 19.717], [-1.576, 4.378, 19.721]]}, "structure_relaxed_in_r2scan": {"lattice_angstrom": [[0.0, 5.448, 0.0], [-4.718, -2.724, 0.0], [0.134, -1.033, 36.733]], "species": ["Ir", "Ir", "Mo", "Mo", "Ir", "Mo", "Mo", "Ir", "N", "N", "N", "Ga", "Ga", "Ga", "N", "N", "N", "Al", "Al", "Al", "N", "N", "N", "Ga", "Ga", "Ga", "N", "N", "N", "Al", "Al", "Al", "N", "N", "N", "Ga", "Ga", "Ga", "N", "N", "N", "Al", "Al", "Al", "N", "N", "N", "Ga", "Ga", "Ga", "N", "N", "N", "Al", "Al", "Al", "N", "N", "N", "Ga", "Ga", "Ga", "Ir", "Mo", "Ir", "Mo", "Mo", "Mo", "Ir", "Ir", "Ir", "Ir", "Mo", "Mo", "Mo", "Mo", "Ir", "Ir"], "cartesian_positions_angstrom": [[-0.061, -0.031, -14.744], [-0.056, 2.69, -14.728], [-2.446, -1.405, -14.734], [-2.45, 1.348, -14.738], [-1.693, -0.024, -12.657], [-4.001, -1.381, -12.574], [-4.012, 1.295, -12.562], [-1.651, 2.69, -12.555], [-3.208, 0.017, -10.637], [-4.684, 2.728, -10.61], [-1.603, 2.72, -10.393], [-1.587, -0.886, -9.921], [-0.027, 1.81, -9.839], [-3.16, 1.815, -9.825], [-1.592, -0.888, -7.924], [-4.726, -0.916, -7.886], [-3.175, 1.806, -7.874], [-1.59, 2.734, -7.334], [-0.023, 5.444, -7.304], [-3.157, -0.004, -7.304], [-3.156, -0.003, -5.419], [-0.014, -0.001, -5.419], [-1.584, 2.728, -5.438], [-4.732, -0.907, -4.755], [-1.584, 4.538, -4.75], [-3.154, 1.818, -4.757], [-4.718, -0.908, -2.798], [-1.573, 4.54, -2.798], [-3.145, 1.816, -2.798], [-3.145, 0.0, -2.226], [0.0, 0.0, -2.226], [-1.573, 2.724, -2.226], [-3.145, 0.0, -0.334], [0.0, 0.0, -0.334], [-1.573, 2.724, -0.334], [-4.718, -0.908, 0.334], [-1.573, 4.54, 0.334], [-3.145, 1.816, 0.334], [-4.718, -0.908, 2.3], [-1.573, 4.54, 2.3], [-3.145, 1.816, 2.3], [-3.145, 0.0, 2.872], [0.0, 0.0, 2.872], [-1.573, 2.724, 2.872], [-3.143, -0.001, 4.758], [0.004, 0.002, 4.764], [-1.568, 2.722, 4.757], [-4.715, -0.903, 5.435], [-1.572, 4.536, 5.426], [-3.138, 1.814, 5.428], [-1.569, 4.532, 7.378], [-3.134, 1.813, 7.381], [0.006, 1.826, 7.397], [0.005, -0.004, 7.944], [-3.126, 0.001, 7.977], [-1.576, 2.725, 7.988], [0.004, -0.007, 9.809], [-3.11, -0.005, 9.875], [-1.582, 2.714, 9.897], [-4.694, -0.931, 10.548], [-3.191, 1.804, 10.589], [-1.519, 4.531, 10.587], [-4.64, 1.661, 12.938], [-2.38, 0.299, 13.107], [-4.703, -1.082, 13.047], [-2.318, 3.021, 13.122], [-3.974, 0.282, 15.193], [-3.957, 3.012, 15.211], [-1.594, 4.384, 15.252], [-1.608, 1.652, 15.266], [-4.661, -1.069, 17.466], [-4.658, 1.656, 17.475], [-2.312, 3.021, 17.536], [-2.315, 0.294, 17.54], [-3.928, 0.297, 19.708], [-3.924, 3.02, 19.706], [-1.574, 1.656, 19.748], [-1.567, 4.381, 19.742]]}}], "run_times": ["structure search with the learned potential PET-MAD, 3 runs (78 to 103 atoms): 333 to 513 s each on 16 vCPUs (AMD EPYC, Intel Xeon).", "r²SCAN relaxation in our DFT code (78 atoms): 115 s on 16 vCPUs (Intel Xeon).", "r²SCAN single point in our DFT code (78 atoms): 210 s on 16 vCPUs (AMD EPYC)."]}